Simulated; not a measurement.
{"formula": "Mn3In2Cl8", "space_group": "C2/m", "property": "altermagnetism and spin splitting", "method": {"name": "r²SCAN+U+rVV10 (U = 1.7 eV on Mn)", "program": "dft", "known_error": "Its classing of a given order agreed with a second analysis for all 137 antiferromagnets in our tests, so it is as sure as the calculated order and structure."}, "notes": ["The remaining notes are on the crystal's structure and ground state.", "In our tests on five chlorides and bromides, the gap in r²SCAN with a U was up to 1.5 eV too narrow.", "r²SCAN+U+rVV10 can choose the wrong magnetic order, or give one to a crystal that really has none."], "values": {"is_altermagnet": false, "largest_spin_moment_within_a_sphere_μB": 4.48}, "structure": {"cell": {"a": 15.397, "b": 7.456, "c": 6.481, "beta": 107.14}, "sites": [["Mn", "2a", 0, 0, 0], ["Mn", "4h", 0, 0.2587, 0.5], ["In", "4i", 0.2745, 0, 0.8404], ["Cl", "4i", 0.0953, 0, 0.3982], ["Cl", "4i", 0.3955, 0, 0.5558], ["Cl", "8j", 0.0935, 0.2376, 0.8908]], "relaxed_in": "r²SCAN+U+rVV10 (U = 1.7 eV on Mn)", "starting_structure": "a calculated one from the Alexandria database"}, "ground_state": {"method": "r²SCAN+U+rVV10", "program": "dft", "energy_above_hull_meV_per_atom": 38, "magnetic_order": "antiferromagnetic"}, "notes_on_the_results": {"notes": ["In the calculated order, spins are opposed in all of the Mn2–Mn2 pairs at 3.60 Å and in none of the Mn1–Mn2 pairs at 3.77 Å. An element's sites are numbered as they come in the structure. The real crystal's pattern can be another.", "It isn't an altermagnet, since a translation takes one spin's atoms to the other's, which makes the two spins' bands the same at every k-point. None of the orders that were searched is one."]}}